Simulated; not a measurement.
{"formula": "RbNa2PbF8", "space_group": "P2/m", "property": "relaxed structure and formation energy", "method": {"name": "r²SCAN", "program": "dft", "known_error": "On oxides and halides in our tests, it missed measured formation enthalpies by 0.07 eV per atom and volumes by 1% on average. Its competing phases and elements may have used any of our builds. Put on one zero, their energies agreed within 0.13 meV per atom in nine of ten, but about one magnetic run in fifty ended in another state."}, "notes": ["The values with spin–orbit coupling rest on a further run, with no atom moved and the spins started along c. All the others leave it out. In our tests on four compounds of Pb, formation energies lay 0.12 eV per atom below measured enthalpies on average without the coupling, and 0.03 below with it.", "The hull is built from a list of measured and predicted phases of these elements, in the same method. Most of those were relaxed by a learned potential and then loosely by DFT, which in a few left the potential's cell as it was.", "Without spin–orbit coupling, which lowers free atoms of Tl, Pb, Bi and Po, the cohesive energy is too high.", "A label such as F1 counts that element's sites, in the structure's order.", "The formation energy is relative to bcc Rb, bcc Na, fcc Pb and F₂ molecules.", "Our list of phases has no other structure of this formula, so none was compared.", "Its gap is called direct or indirect in the zone of the magnetic cell, which is twice as large as the crystal's primitive cell and folds its bands.", "Where the moments lie on non-metals, the gap in r²SCAN can be far narrower than a hybrid functional's.", "r²SCAN can choose the wrong magnetic order, or give one to a crystal that really has none."], "structure": {"cell": {"a": 5.051, "b": 7.876, "c": 5.069, "beta": 90.63}, "sites": [["Rb", "1a", 0, 0, 0], ["Na", "2l", 0.5, 0.2764, 0.5], ["Pb", "1b", 0, 0.5, 0], ["F", "2m", 0.4682, 0, 0.3099], ["F", "2n", 0.3261, 0.5, 0.2546], ["F", "4o", 0.1595, 0.3058, 0.7756]], "relaxed_in": "r²SCAN", "before_relaxation": {"source": "a calculated one from the Alexandria database", "space_group": "P-1", "cell": {"a": 5.123, "b": 5.274, "c": 7.943, "alpha": 90.21, "beta": 90.48, "gamma": 90.1}, "sites": [["Rb", "1a", 0, 0, 0], ["Na", "2i", 0.4998, 0.4999, 0.2818], ["Pb", "1b", 0, 0, 0.5], ["F", "2i", 0.2142, 0.8292, 0.3048], ["F", "2i", 0.2194, 0.8336, 0.6962], ["F", "2i", 0.2624, 0.3093, 0.499], ["F", "2i", 0.3163, 0.4461, 0.9991]]}}, "values": {"formation_energy_eV_per_atom": -2.426, "energy_above_hull_meV_per_atom": 24, "cohesive_energy_eV_per_atom": 3.49, "band_gap_eV": 2.54, "gap_is_direct": false, "least_direct_gap_eV": 2.55, "density_g_per_cm3": 4.04, "volume_Å3_per_atom": 16.81, "magnetic_order": "antiferromagnetic", "kind_of_order_is_decided_in_this_method": true, "net_moment_μB_per_formula_unit": 0.0, "formation_energy_with_spin_orbit_eV_per_atom": -2.402, "band_gap_with_spin_orbit_eV": 2.54, "dimensions_of_bonding": 3, "is_polar": false, "nearest_neighbours_Å": {"F–F": 1.95, "Pb–F": 2.07, "Na–F": 2.24, "Rb–F": 2.79}, "neighbours": {"Rb": "8 F (4 at 2.79, 2 at 2.82 and 2 at 3.13 Å)", "Na": "6 F (2 at 2.24, 2 at 2.32 and 2 at 2.39 Å)", "Pb": "6 F (4 at 2.07 and 2 at 2.08 Å) [PbF₆ octahedron, angles 85 to 95°]", "F1": "1 F at 1.95 Å, 2 Na at 2.39 Å and 2 Rb at 2.82 and 3.13 Å", "F2": "1 Pb at 2.08 Å and 2 Na at 2.32 Å", "F3": "1 Pb at 2.07 Å, 1 Na at 2.24 Å and 1 Rb at 2.79 Å"}, "shortest_distances_of_other_pairs_Å": {"Na–Na": 3.52, "Rb–Pb": 3.94, "Na–Pb": 3.97}, "lowest_mixture_of_other_formulas": [{"formula": "Na2PbF6", "space_group": "P4_2/mnm", "share_of_atoms": 0.375, "formation_energy_eV_per_atom": -2.577, "structure_is_by_analogy": true}, {"formula": "Rb2PbF6", "space_group": "P-3m1", "share_of_atoms": 0.375, "formation_energy_eV_per_atom": -2.636, "structure_is_by_analogy": true}, {"formula": "NaF", "space_group": "Fm-3m", "share_of_atoms": 0.167, "formation_energy_eV_per_atom": -2.951, "structure_is_from": "the Materials Project"}, {"formula": "F2", "space_group": "C2/c", "share_of_atoms": 0.083, "formation_energy_eV_per_atom": -0.048, "structure_is_from": "the Materials Project"}], "energy_above_that_mixture_meV_per_atom": 24}, "notes_on_the_results": {"notes": ["DFT reaches this structure both by itself and after a learned potential has taken the relaxation's first steps. No distortion of lower symmetry was looked for, except any that an order of spins or orbitals brings, so the crystal may be unstable against one.", "The crystal's relaxation began in space group P-1 with 12 atoms in the primitive cell, and ended within 0.03 Å of the higher symmetry of space group P2/m.", "Through its 6 F, Na shares edges with 2 Na, and corners with 4 Pb. Through its 6 F, Pb shares corners with 8 Na. That count leaves out Rb."]}, "run_times": {"relaxation_and_ground_state": ["The learned potential PET-MAD, first guess at the structure, which DFT may not use (12 atoms): 13 s on 4 vCPUs (Intel Xeon).", "r²SCAN single point, 4 runs (12 atoms): from 10 s (60 k-points, light settings) to 26 s (60 k-points, spin-polarised, light settings) on 4 vCPUs (Intel Xeon), summing to 69 s.", "r²SCAN single point, 15 runs (spin-polarised, light settings): from 6 s to 15 s (both of those: 24 atoms, 32 k-points) on 16 vCPUs, summing to 2.5 min.", "r²SCAN relaxation, 7 runs (spin-polarised): from 11 s (12 atoms, 60 k-points, 2 steps) to 25 s (12 atoms, 192 k-points, 2 steps) on 16 vCPUs (Intel Xeon), summing to 2.2 min.", "r²SCAN single point (12 atoms, 60 k-points, spin-polarised, light settings): 2.9 min on 4 vCPUs (Intel Xeon).", "r²SCAN single point with band energies, 3 runs (24 atoms, spin-polarised): from 12 s (16 k-points, bands at 12 k-points) to 83 s (96 k-points, bands at 54 k-points) on 16 vCPUs (Intel Xeon), summing to 2.7 min.", "r²SCAN+SOC single point with band energies (24 atoms, 16 k-points, bands at 12 k-points): 52 s on 16 vCPUs (Intel Xeon).", "Together these used 2.5 vCPU-hours."]}}